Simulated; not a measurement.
{"formula": "Sc6InSi2", "space_group": "Immm", "property": "a calculation that gave no result", "of": {"calculation": "magnetocrystalline anisotropy", "settings": {"functional": "r2SCAN", "self-consistent": false}}, "method": {"name": "magnetocrystalline anisotropy, for the crystal as relaxed in r²SCAN", "program": "dft"}, "caution": "The crystal's structure or ground state is in some doubt; see the notes after the results.", "structure": {"cell": {"a": 8.834, "b": 8.815, "c": 9.864}, "sites": [["Sc", "8l", 0, 0.2976, 0.3213], ["Sc", "8m", 0.2058, 0, 0.2447], ["Sc", "8n", 0.1899, 0.2822, 0], ["In", "2a", 0, 0, 0], ["In", "2c", 0.5, 0.5, 0], ["Si", "4e", 0.3538, 0, 0], ["Si", "4j", 0.5, 0, 0.3791]], "relaxed_in": "r²SCAN", "starting_structure": "a calculated one from the Alexandria database"}, "ground_state": {"method": "r²SCAN", "program": "dft", "energy_above_hull_meV_per_atom": 40, "magnetic_order": "ferromagnetic", "kind_of_order_is_decided_in_this_method": false}, "notes_on_the_results": {"notes": ["The anisotropy is not settled, since the spins' response to spin–orbit coupling could not be solved.", "The remaining notes are on the crystal's structure and ground state.", "The magnetic order is undecided, since the lowest states are too close to rank with confidence. DFT often gives a metal weak moments that the real one lacks, so this one's may not be real."]}, "run_times": {"this_calculation": ["r²SCAN single point with force-theorem magnetic anisotropy, stopped by an error (18 atoms, 108 k-points, spin-polarised): 69 s on 16 vCPUs (AMD EPYC)."]}}